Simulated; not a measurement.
{"formula": "Cr", "space_group": "Im-3m", "property": "magnetic moments under pressure", "method": {"name": "r²SCAN, from cells of slightly less and more volume with the shape and atoms relaxed, at 0 K", "program": "dft", "known_error": "In our tests of r²SCAN on three strongly magnetic metals, the net moment's fall with pressure was within 12% of the measured one in two of them, but three times too small in YFe₂, and in 29 crystals whose d ln m/d ln V was 1 or more, another meta-GGA found no magnetic order in half, and typically differed by a factor of two in the rest."}, "notes": ["r²SCAN can give V, Cr or Mn moments that are too large, or that the real metal lacks, and may then make it far too soft. In one test, on ten metals in which a third or more of the atoms were of those elements and had at least 1 μB, three bulk moduli were 24 to 43% below the measured ones, and the rest within 18%.", "The remaining notes are on the crystal's structure and ground state.", "r²SCAN can give a metal moments that are too large, or that the real one lacks, and can choose the wrong order.", "r²SCAN's large moments on Cr made several metals' volumes over 5% too large in our tests."], "caution": "The crystal's structure or ground state is in some doubt; see the notes after the results.", "structure": {"cell": {"a": 2.961}, "sites": [["Cr", "2a", 0, 0, 0]], "relaxed_in": "r²SCAN", "starting_structure": "a calculated one from the Open Quantum Materials Database"}, "values": {"log_moment_slope_with_log_volume": 1.59, "hydrostatic_bulk_modulus_GPa": 108}, "measured": ["Measured: bulk modulus 160.1 GPa (293 K).", "Measured: bulk modulus 160 GPa (bcc)."], "ground_state": {"method": "r²SCAN", "program": "dft", "energy_above_hull_meV_per_atom": 0, "magnetic_order": "antiferromagnetic"}, "notes_on_the_results": {"notes": ["With 2% less and more volume (steps of 0.02 in ln V), and the shape and atoms relaxed, in the same magnetic order, the pressure changes by +2.24 and −2.08 GPa, which is a bulk modulus of 108 GPa.", "The integral of the spin density's size, which is 2.71 μB per atom, changes by −3.26% when squeezed and by +3.09% when stretched, so d ln m/d ln V is 1.59.", "The remaining notes are on the crystal's structure and ground state.", "The crystal's relaxation began in space group R-3m with 1 atom in the primitive cell, and ended within 0.03 Å of the higher symmetry of space group Im-3m.", "Learned potentials relaxed some other structures of this formula and put them higher, and DFT didn't calculate them, so one may still be lower."]}, "run_times": {"this_property": ["r²SCAN relaxation in a fixed cell, 3 runs (2 atoms, 8,788 k-points, spin-polarised, 1 step): 8 to 9 s each on 4 vCPUs (Intel Xeon), summing to 26 s."]}}